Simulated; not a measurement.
{"formula": "ErBiW2O9", "space_group": "Pnma", "property": "relaxed structure and ground state", "method": {"name": "revPBE", "program": "our DFT code", "in_general": "The crystal is relaxed with density functional theory in our DFT code, a plane-wave PAW code, using revPBE, a GGA functional, with spin. DFT starts from a learned potential's guess (PET-MAD or PET-OMat) where that lies near the starting structure, and from the starting structure too where the guess goes far. A few collinear magnetic orders are tried wherever a moment survives, and the relaxation keeps the starting symmetry unless such an order lowers it. All this is at 0 K, for perfectly ordered crystals, without zero-point energy, spin–orbit coupling, a Hubbard U or long-range dispersion forces.", "caveats": ["Holding 4f in the core can leave false steps in formation energy against La and Lu, which keep it in the valence. We haven't measured them in revPBE. A frozen 4f shell overstates the lanthanides' contraction. In our r²SCAN tests against measured cells, insulators' volumes were typically 2% too large with Pr or Nd and 1 to 2% too small with Dy to Tm, against 0.5% too large with Y, La or Lu.", "Spin–orbit coupling, which is left out, may narrow this gap. In our tests on 266 insulators with bismuth, pooled over methods from PBE and r²SCAN to hybrids and G₀W₀, it took 0.45 eV off the gap in the median, and up to 1.7.", "Our PAW files hold the 4f electrons of Er in the core, as those of a trivalent ion, so its 4f moments and levels are left out unless a method treats that shell by name."]}, "notes": ["Er is calculated as trivalent, with its 4f electrons held in the core, so their moment and levels are left out. Its PAW file is pslibrary's, regenerated by Quantum ESPRESSO 7.5's atomic code with an added f projector that was set by agreement with VASP.", "Holding 4f in the core can leave false steps in formation energy against La and Lu, which keep it in the valence. We haven't measured them in revPBE. A frozen 4f shell overstates the lanthanides' contraction. In our r²SCAN tests against measured cells, insulators' volumes were typically 2% too large with Pr or Nd and 1 to 2% too small with Dy to Tm, against 0.5% too large with Y, La or Lu."], "values": {"volume_Å3_per_atom": 14.39, "density_g_per_cm3": 7.88, "formation_energy_eV_per_atom": -2.187, "band_gap_eV": 2.99, "least_direct_gap_eV": 3.13, "magnetic_order_without_4f_moments": "none"}, "structure": {"cell": {"a": 32.576, "b": 5.731, "c": 4.008}, "sites": [["Er", "4c", 0.1684, 0.25, 0.2348], ["Bi", "4c", 0.0258, 0.25, 0.7877], ["W", "4c", 0.2931, 0.25, 0.2965], ["W", "4c", 0.4186, 0.25, 0.7882], ["O", "4c", 0.2389, 0.25, 0.2274], ["O", "4c", 0.2967, 0.25, 0.7423], ["O", "4c", 0.4244, 0.25, 0.236], ["O", "8d", 0.0304, 0.5222, 0.2331], ["O", "8d", 0.1151, 0.5038, 0.2338], ["O", "8d", 0.1799, 0.0268, 0.7289]], "relaxed_in": "revPBE", "starting_structure": "a calculated one from the Materials Project", "before_relaxation": {"space_group": "Pnma", "cell": {"a": 32.713, "b": 5.749, "c": 3.916}, "sites": [["Er", "4c", 0.1672, 0.25, 0.2399], ["Bi", "4c", 0.0267, 0.25, 0.7732], ["W", "4c", 0.2934, 0.25, 0.2684], ["W", "4c", 0.42, 0.25, 0.7629], ["O", "4c", 0.2382, 0.25, 0.2359], ["O", "4c", 0.2977, 0.25, 0.7479], ["O", "4c", 0.4267, 0.25, 0.2486], ["O", "8d", 0.0294, 0.5198, 0.2442], ["O", "8d", 0.1143, 0.5002, 0.2429], ["O", "8d", 0.1787, 0.0309, 0.7379]]}}, "notes_on_the_results": {"notes": ["Relaxed ErBiW₂O₉: space group Pnma, 52 atoms in the primitive cell, 14.39 Å³ per atom, 7.88 g/cm³", "Neighbours: Er has 7 O at 2.27 to 2.43 Å [2 more O at 3.08 Å]. Bi has 6 O (2 at 2.25, 2 at 2.38 and 2 at 2.72 Å). W1 has 5 O (2 at 1.79, 2 at 1.83 and 1 at 2.22 Å) [WO₅ trigonal bipyramid]. W2 has 6 O (3 at 1.80, 2 at 2.12 and 1 at 2.22 Å) [WO₆ octahedron, uneven bonds, angles 76 to 103°]. O1 and O5 have 1 W at 1.79 to 1.80 Å and 1 Er at 2.27 to 2.30 Å. O2 and O3 have 2 W (1 at 1.79 to 1.80 and 1 at 2.22 Å) (169 to 173° apart). O4 has 1 W at 2.12 Å and 3 Bi (1 at 2.25, 1 at 2.38 and 1 at 2.72 Å). O6 has 1 W at 1.83 Å and 2 Er at 2.39 and 2.43 Å. The shortest Bi–W distance is 3.51 Å, Er–W 3.59 Å and Bi–Bi 3.73 Å.", "Formation energy: −2.187 eV per atom, from hcp Er (space group P6_3/mmc), rhombohedral Bi (space group R-3m), bcc W (space group Im-3m) and O₂ molecules.", "Magnetism: no moments survive from a start with parallel spins. Er's 4f moment is left out, since its 4f electrons are held in the core.", "Band gap (revPBE): 2.99 eV, indirect, from a point near k = (0.11, 0.38, 0.5) to a point near k = (0.5, 0, 0.4). The least direct gap is 3.13 eV, at a point near k = (0, 0, 0.43). Spin–orbit coupling, which is left out, may narrow this gap. In our tests on 266 insulators with bismuth, pooled over methods from PBE and r²SCAN to hybrids and G₀W₀, it took 0.45 eV off the gap in the median, and up to 1.7. Here k is in the reciprocal axes of the conventional cell."]}, "run_times": {"this_calculation": ["The learned potential PET-OMat, first guess at the structure, which DFT may not use (52 atoms): 13 s on 4 vCPUs (AMD EPYC).", "Our DFT code, revPBE single point, 2 runs (52 atoms): 26 s (56 k-points) and 60 s (20 k-points, spin-polarised) on 16 vCPUs (AMD EPYC).", "Our DFT code, revPBE relaxation (52 atoms, 20 k-points, 23 steps): 4.0 min on 16 vCPUs (AMD EPYC).", "Our DFT code, revPBE single point with band energies, 3 runs (52 atoms, 20 k-points): from 22 s (bands at 17 k-points) to 44 s (bands at 50 k-points) on 16 vCPUs (AMD EPYC), summing to 98 s.", "Together these used 1.9 vCPU-hours."]}}